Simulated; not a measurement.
{"material": "amorphous Sc₀.₉Ta₀.₁O₁.₆ on GaN", "family": "amorphous insulators on GaN and silicon carbide", "design": {"channel": "GaN", "host": "Sc", "guest": "Ta", "share": 0.1, "nitrogen": 0}, "what": "one periodic stack of amorphous Sc₀.₉Ta₀.₁O₁.₆ and GaN(0001), with two interfaces", "formula": "Ga120Sc38Ta4H18N120O76", "method": "Quenched from the melt with the learned potential PET-MAD, and partly relaxed in r²SCAN with the channel's inner planes held. The barriers use this stack's line-up, HSE06 edges for the channel, and dielectric-dependent PBE0 edges for the vibrating glass. The channel is two mirrored halves, whose backs are capped with hydrogen and face each other across a gap.", "check_against_measurements": {"summary": "Barriers for holes were compared with 18 photoemission values from three groups, mostly of simple oxides on GaN. A change of insulator within one group's values was 0.63 eV off, against 1.03 eV for predicting no change, but among the metal oxides alone it was hardly better than predicting no change. Barriers for electrons failed the same check (1.6 eV off, no better than no change), and oxynitrides, the interface's own dipole and the other properties are unchecked.", "properties": {"barrier for holes": {"bar": "missed, with an error in a change of 0.63 eV, where 0.5 was allowed and predicting no change gives 1.03", "least_change_taken_as_resolved": "0.65 eV"}}, "failed": {"barrier for electrons": "an error in a change of 1.63 eV, against a bar of 0.50 and 1.60 for predicting no change"}}, "known_limit": "Against 12 measured cases on GaN and SiC, ten of this method's conduction edges were within about 0.8 eV, as often high as low. MgO's was about 3 eV too low, and that of an oxide of Al and Ti 1.5 eV too high. So a change in the barrier for electrons between insulators was no better than predicting none.", "caveats": ["By our own rule, a cell is partly crystallised if its cations' strongest Bragg peak is over half a perfect crystal's. Glassy ones have 0.15 to 0.4 of it, and some lie between.", "The hybrid's gaps of these glasses can miss those of real films by about 2 eV either way. Silica's is 9.9 eV against a measured 8.9 (Afanas'ev and Stesmans, 2000), and MgO's barriers on GaN are 2.3 eV for holes and 0.1 for electrons, against a measured 1.2 and 2.8 (Supardan and colleagues, 2019)."], "quench_ps": 13.8, "partly_crystallised": false, "strongest_bragg_peak_of_the_cations": 0.415, "barriers_ev": {"electrons": 1.833, "holes": 0.764}, "r2scan_gap_at_one_k_point_ev": 2.428, "largest_force_left_ev_angstrom": 0.131, "structure_from_learned_potential": {"lattice_angstrom": [[9.567, 5.524, 0.0], [-9.567, 5.524, 0.0], [0.0, 0.0, 44.88]], "sites_fractional": [["Ga", 0.0047, 0.5026, 0.6244], ["Ga", 0.1708, 0.8384, 0.6261], ["Ga", 0.0022, 0.0009, 0.6275], ["Ga", 0.1713, 0.3351, 0.6244], ["Ga", 0.3386, 0.671, 0.6244], ["Ga", 0.3387, 0.169, 0.6233], ["Ga", 0.5062, 0.5022, 0.624], ["Ga", 0.672, 0.8348, 0.6279], ["Ga", 0.5028, 0.0033, 0.6246], ["Ga", 0.6735, 0.338, 0.6232], ["Ga", 0.8406, 0.6706, 0.6253], ["Ga", 0.839, 0.1668, 0.6257], ["N", 0.1708, 0.671, 0.611], ["N", 0.3369, 0.0021, 0.6106], ["N", 0.1685, 0.1669, 0.6114], ["N", 0.3374, 0.5024, 0.6111], ["N", 0.5074, 0.8376, 0.6114], ["N", 0.505, 0.3357, 0.6099], ["N", 0.6718, 0.6701, 0.6118], ["N", 0.8362, 0.9997, 0.6118], ["N", 0.6723, 0.1678, 0.6109], ["N", 0.8403, 0.5048, 0.6099], ["N", 0.0054, 0.8384, 0.611], ["N", 0.0044, 0.3344, 0.6113], ["Ga", 0.1671, 0.6676, 0.5674], ["Ga", 0.3334, 0.9995, 0.5671], ["Ga", 0.1658, 0.1657, 0.5675], ["Ga", 0.3337, 0.5005, 0.5672], ["Ga", 0.5018, 0.8341, 0.5676], ["Ga", 0.5007, 0.3337, 0.5667], ["Ga", 0.668, 0.668, 0.5678], ["Ga", 0.8335, 0.9994, 0.568], ["Ga", 0.6675, 0.1665, 0.5673], ["Ga", 0.8346, 0.5012, 0.5669], ["Ga", 0.0009, 0.8344, 0.5677], ["Ga", 0.0002, 0.3331, 0.5673], ["N", 0.0, 0.5, 0.553], ["N", 0.1667, 0.8333, 0.553], ["N", 0.0, 0.0, 0.553], ["N", 0.1667, 0.3333, 0.553], ["N", 0.3333, 0.6667, 0.553], ["N", 0.3333, 0.1667, 0.553], ["N", 0.5, 0.5, 0.553], ["N", 0.6667, 0.8333, 0.553], ["N", 0.5, 0.0, 0.553], ["N", 0.6667, 0.3333, 0.553], ["N", 0.8333, 0.6667, 0.553], ["N", 0.8333, 0.1667, 0.553], ["Ga", 0.0, 0.5, 0.5094], ["Ga", 0.1667, 0.8333, 0.5094], ["Ga", 0.0, 0.0, 0.5094], ["Ga", 0.1667, 0.3333, 0.5094], ["Ga", 0.3333, 0.6667, 0.5094], ["Ga", 0.3333, 0.1667, 0.5094], ["Ga", 0.5, 0.5, 0.5094], ["Ga", 0.6667, 0.8333, 0.5094], ["Ga", 0.5, 0.0, 0.5094], ["Ga", 0.6667, 0.3333, 0.5094], ["Ga", 0.8333, 0.6667, 0.5094], ["Ga", 0.8333, 0.1667, 0.5094], ["N", 0.1667, 0.6667, 0.4952], ["N", 0.3333, 1.0, 0.4952], ["N", 0.1667, 0.1667, 0.4952], ["N", 0.3333, 0.5, 0.4952], ["N", 0.5, 0.8333, 0.4952], ["N", 0.5, 0.3333, 0.4952], ["N", 0.6667, 0.6667, 0.4952], ["N", 0.8333, 1.0, 0.4952], ["N", 0.6667, 0.1667, 0.4952], ["N", 0.8333, 0.5, 0.4952], ["N", 0.0, 0.8333, 0.4952], ["N", 1.0, 0.3333, 0.4952], ["Ga", 0.1667, 0.6667, 0.4516], ["Ga", 0.3333, 1.0, 0.4516], ["Ga", 0.1667, 0.1667, 0.4516], ["Ga", 0.3333, 0.5, 0.4516], ["Ga", 0.5, 0.8333, 0.4516], ["Ga", 0.5, 0.3333, 0.4516], ["Ga", 0.6667, 0.6667, 0.4516], ["Ga", 0.8333, 1.0, 0.4516], ["Ga", 0.6667, 0.1667, 0.4516], ["Ga", 0.8333, 0.5, 0.4516], ["Ga", 0.0, 0.8333, 0.4516], ["Ga", 1.0, 0.3333, 0.4516], ["N", 0.0, 0.5, 0.4373], ["N", 0.1667, 0.8333, 0.4373], ["N", 0.0, 0.0, 0.4373], ["N", 0.1667, 0.3333, 0.4373], ["N", 0.3333, 0.6667, 0.4373], ["N", 0.3333, 0.1667, 0.4373], ["N", 0.5, 0.5, 0.4373], ["N", 0.6667, 0.8333, 0.4373], ["N", 0.5, 0.0, 0.4373], ["N", 0.6667, 0.3333, 0.4373], ["N", 0.8333, 0.6667, 0.4373], ["N", 0.8333, 0.1667, 0.4373], ["Ga", 0.0, 0.5, 0.3937], ["Ga", 0.1667, 0.8333, 0.3937], ["Ga", 0.0, 0.0, 0.3937], ["Ga", 0.1667, 0.3333, 0.3937], ["Ga", 0.3333, 0.6667, 0.3937], ["Ga", 0.3333, 0.1667, 0.3937], ["Ga", 0.5, 0.5, 0.3937], ["Ga", 0.6667, 0.8333, 0.3937], ["Ga", 0.5, 0.0, 0.3937], ["Ga", 0.6667, 0.3333, 0.3937], ["Ga", 0.8333, 0.6667, 0.3937], ["Ga", 0.8333, 0.1667, 0.3937], ["N", 0.1667, 0.6667, 0.3794], ["N", 0.3333, 1.0, 0.3794], ["N", 0.1667, 0.1667, 0.3794], ["N", 0.3333, 0.5, 0.3794], ["N", 0.5, 0.8333, 0.3794], ["N", 0.5, 0.3333, 0.3794], ["N", 0.6667, 0.6667, 0.3794], ["N", 0.8333, 1.0, 0.3794], ["N", 0.6667, 0.1667, 0.3794], ["N", 0.8333, 0.5, 0.3794], ["N", 0.0, 0.8333, 0.3794], ["N", 1.0, 0.3333, 0.3794], ["H", 0.3333, 1.0, 0.3567], ["H", 0.1667, 0.1667, 0.3567], ["H", 0.3333, 0.5, 0.3567], ["H", 0.5, 0.8333, 0.3567], ["H", 0.6667, 0.6667, 0.3567], ["H", 0.6667, 0.1667, 0.3567], ["H", 0.8333, 0.5, 0.3567], ["H", 0.0, 0.8333, 0.3567], ["H", 1.0, 0.3333, 0.3567], ["Ga", 0.9982, 0.5002, 0.9998], ["Ga", 0.168, 0.8331, 0.0004], ["Ga", 0.9998, 0.9985, 0.002], ["Ga", 0.164, 0.3329, 0.9988], ["Ga", 0.3299, 0.6639, 0.9988], ["Ga", 0.3338, 0.165, 0.001], ["Ga", 0.4995, 0.4999, 0.9995], ["Ga", 0.6638, 0.8291, 0.0002], ["Ga", 0.4973, 0.9979, 0.0006], ["Ga", 0.6663, 0.3341, 0.0006], ["Ga", 0.8306, 0.6647, 0.0002], ["Ga", 0.834, 0.1672, 0.0007], ["N", 0.165, 0.6652, 0.0143], ["N", 0.3324, 0.9991, 0.0152], ["N", 0.1679, 0.1685, 0.0144], ["N", 0.3318, 0.4984, 0.0137], ["N", 0.4969, 0.8304, 0.0134], ["N", 0.4992, 0.3333, 0.0142], ["N", 0.6647, 0.6645, 0.0148], ["N", 0.8303, 0.9984, 0.0146], ["N", 0.6655, 0.1657, 0.0141], ["N", 0.8326, 0.4992, 0.0147], ["N", 0.9995, 0.8301, 0.0141], ["N", 0.9996, 0.3344, 0.0139], ["Ga", 0.1666, 0.6663, 0.0577], ["Ga", 0.3332, 0.9999, 0.0583], ["Ga", 0.1673, 0.1678, 0.0579], ["Ga", 0.3333, 0.4998, 0.0573], ["Ga", 0.4994, 0.8326, 0.0575], ["Ga", 0.5001, 0.3337, 0.0578], ["Ga", 0.6664, 0.6662, 0.058], ["Ga", 0.8326, 0.9998, 0.058], ["Ga", 0.6667, 0.1667, 0.0578], ["Ga", 0.8335, 0.5, 0.0579], ["Ga", 1.0, 0.8324, 0.0578], ["Ga", 0.0006, 0.334, 0.0577], ["N", 0.0, 0.5, 0.0721], ["N", 0.1667, 0.8333, 0.0721], ["N", 0.0, 0.0, 0.0721], ["N", 0.1667, 0.3333, 0.0721], ["N", 0.3333, 0.6667, 0.0721], ["N", 0.3333, 0.1667, 0.0721], ["N", 0.5, 0.5, 0.0721], ["N", 0.6667, 0.8333, 0.0721], ["N", 0.5, 0.0, 0.0721], ["N", 0.6667, 0.3333, 0.0721], ["N", 0.8333, 0.6667, 0.0721], ["N", 0.8333, 0.1667, 0.0721], ["Ga", 0.0, 0.5, 0.1157], ["Ga", 0.1667, 0.8333, 0.1157], ["Ga", 0.0, 0.0, 0.1157], ["Ga", 0.1667, 0.3333, 0.1157], ["Ga", 0.3333, 0.6667, 0.1157], ["Ga", 0.3333, 0.1667, 0.1157], ["Ga", 0.5, 0.5, 0.1157], ["Ga", 0.6667, 0.8333, 0.1157], ["Ga", 0.5, 0.0, 0.1157], ["Ga", 0.6667, 0.3333, 0.1157], ["Ga", 0.8333, 0.6667, 0.1157], ["Ga", 0.8333, 0.1667, 0.1157], ["N", 0.1667, 0.6667, 0.13], ["N", 0.3333, 1.0, 0.13], ["N", 0.1667, 0.1667, 0.13], ["N", 0.3333, 0.5, 0.13], ["N", 0.5, 0.8333, 0.13], ["N", 0.5, 0.3333, 0.13], ["N", 0.6667, 0.6667, 0.13], ["N", 0.8333, 1.0, 0.13], ["N", 0.6667, 0.1667, 0.13], ["N", 0.8333, 0.5, 0.13], ["N", 0.0, 0.8333, 0.13], ["N", 1.0, 0.3333, 0.13], ["Ga", 0.1667, 0.6667, 0.1736], ["Ga", 0.3333, 1.0, 0.1736], ["Ga", 0.1667, 0.1667, 0.1736], ["Ga", 0.3333, 0.5, 0.1736], ["Ga", 0.5, 0.8333, 0.1736], ["Ga", 0.5, 0.3333, 0.1736], ["Ga", 0.6667, 0.6667, 0.1736], ["Ga", 0.8333, 1.0, 0.1736], ["Ga", 0.6667, 0.1667, 0.1736], ["Ga", 0.8333, 0.5, 0.1736], ["Ga", 0.0, 0.8333, 0.1736], ["Ga", 1.0, 0.3333, 0.1736], ["N", 0.0, 0.5, 0.1879], ["N", 0.1667, 0.8333, 0.1879], ["N", 0.0, 0.0, 0.1879], ["N", 0.1667, 0.3333, 0.1879], ["N", 0.3333, 0.6667, 0.1879], ["N", 0.3333, 0.1667, 0.1879], ["N", 0.5, 0.5, 0.1879], ["N", 0.6667, 0.8333, 0.1879], ["N", 0.5, 0.0, 0.1879], ["N", 0.6667, 0.3333, 0.1879], ["N", 0.8333, 0.6667, 0.1879], ["N", 0.8333, 0.1667, 0.1879], ["Ga", 0.0, 0.5, 0.2315], ["Ga", 0.1667, 0.8333, 0.2315], ["Ga", 0.0, 0.0, 0.2315], ["Ga", 0.1667, 0.3333, 0.2315], ["Ga", 0.3333, 0.6667, 0.2315], ["Ga", 0.3333, 0.1667, 0.2315], ["Ga", 0.5, 0.5, 0.2315], ["Ga", 0.6667, 0.8333, 0.2315], ["Ga", 0.5, 0.0, 0.2315], ["Ga", 0.6667, 0.3333, 0.2315], ["Ga", 0.8333, 0.6667, 0.2315], ["Ga", 0.8333, 0.1667, 0.2315], ["N", 0.1667, 0.6667, 0.2457], ["N", 0.3333, 1.0, 0.2457], ["N", 0.1667, 0.1667, 0.2457], ["N", 0.3333, 0.5, 0.2457], ["N", 0.5, 0.8333, 0.2457], ["N", 0.5, 0.3333, 0.2457], ["N", 0.6667, 0.6667, 0.2457], ["N", 0.8333, 1.0, 0.2457], ["N", 0.6667, 0.1667, 0.2457], ["N", 0.8333, 0.5, 0.2457], ["N", 0.0, 0.8333, 0.2457], ["N", 1.0, 0.3333, 0.2457], ["H", 0.3333, 1.0, 0.2685], ["H", 0.1667, 0.1667, 0.2685], ["H", 0.3333, 0.5, 0.2685], ["H", 0.5, 0.8333, 0.2685], ["H", 0.6667, 0.6667, 0.2685], ["H", 0.6667, 0.1667, 0.2685], ["H", 0.8333, 0.5, 0.2685], ["H", 0.0, 0.8333, 0.2685], ["H", 1.0, 0.3333, 0.2685], ["O", 0.0294, 0.6523, 0.7773], ["Sc", 0.3461, 0.0375, 0.6982], ["Sc", 0.1145, 0.4371, 0.8603], ["Sc", 0.4326, 0.5626, 0.8612], ["Sc", 0.1798, 0.6704, 0.6891], ["O", 0.5031, 0.017, 0.6666], ["O", 0.1612, 0.9523, 0.7239], ["O", 0.3321, 0.6664, 0.8496], ["O", 0.4896, 0.6184, 0.904], ["O", 0.7612, 0.2339, 0.8265], ["O", 0.1847, 0.3308, 0.6676], ["Sc", 0.1944, 0.8034, 0.7501], ["O", 0.8333, 0.1656, 0.959], ["O", 0.1566, 0.494, 0.9067], ["Sc", 0.8818, 0.0499, 0.876], ["Sc", 0.0182, 0.86, 0.8891], ["Sc", 0.9362, 0.4351, 0.7926], ["O", 0.549, 0.5444, 0.8308], ["O", 0.7097, 0.5198, 0.7154], ["Sc", 0.1176, 0.0947, 0.8207], ["O", 0.3459, 0.9929, 0.7641], ["O", 0.0024, 0.0073, 0.9617], ["O", 0.9994, 0.1798, 0.722], ["O", 0.9859, 0.6627, 0.9116], ["O", 0.1141, 0.9561, 0.7923], ["Sc", 0.6443, 0.6629, 0.7082], ["O", 0.015, 0.6711, 0.7159], ["O", 0.2046, 0.8411, 0.9596], ["O", 0.6747, 0.8199, 0.9593], ["O", 0.652, 0.8784, 0.7876], ["O", 0.9994, 0.1357, 0.9141], ["Sc", 0.2482, 0.1029, 0.7581], ["O", 0.4259, 0.4679, 0.7193], ["Sc", 0.0436, 0.7735, 0.8136], ["O", 0.8194, 0.3465, 0.9134], ["O", 0.8424, 0.3318, 0.7127], ["O", 0.3326, 0.2179, 0.7192], ["O", 0.7007, 0.3453, 0.6633], ["Ta", 0.3377, 0.99, 0.9316], ["O", 0.3101, 0.8406, 0.9066], ["Sc", 0.6624, 0.6746, 0.9289], ["O", 0.497, 0.4984, 0.9578], ["Sc", 0.6795, 0.181, 0.6863], ["Sc", 0.9838, 0.3086, 0.9216], ["Sc", 0.7031, 0.2307, 0.7492], ["O", 0.5156, 0.7373, 0.7254], ["O", 0.8551, 0.2325, 0.7738], ["O", 0.8256, 0.8491, 0.9062], ["Sc", 0.0189, 0.3395, 0.6953], ["O", 0.6343, 0.5912, 0.7587], ["O", 0.8092, 0.6389, 0.9594], ["Ta", 0.755, 0.0736, 0.8053], ["Sc", 0.1672, 0.6638, 0.9327], ["O", 0.4969, 0.484, 0.6656], ["O", 0.4973, 0.1527, 0.9126], ["O", 0.2005, 0.2348, 0.7821], ["Sc", 0.4967, 0.3331, 0.9316], ["O", 0.8387, 0.7084, 0.7989], ["O", 0.7236, 1.0, 0.8456], ["O", 0.9533, 0.2627, 0.8736], ["O", 0.7618, 0.4178, 0.7676], ["Sc", 0.6678, 0.1621, 0.936], ["Sc", 0.5031, 0.8475, 0.689], ["Sc", 0.8352, 0.9879, 0.9397], ["Sc", 0.8376, 0.6206, 0.7573], ["O", 0.1782, 0.5122, 0.7143], ["O", 0.3264, 0.7296, 0.7645], ["O", 0.1771, 0.8519, 0.6675], ["O", 0.8491, 0.165, 0.6676], ["O", 0.6673, 0.8342, 0.6702], ["O", 0.99, 0.5111, 0.958], ["Ta", 0.8351, 0.5146, 0.9316], ["Sc", 0.4112, 0.0635, 0.8069], ["O", 0.594, 0.0726, 0.782], ["O", 0.1029, 0.8021, 0.8578], ["O", 0.1855, 0.0024, 0.9129], ["O", 0.7207, 0.0628, 0.905], ["O", 0.8353, 0.8281, 0.7173], ["O", 0.1155, 0.446, 0.7762], ["Sc", 0.6429, 0.6834, 0.7964], ["O", 0.0578, 0.5247, 0.8284], ["O", 0.0081, 0.9915, 0.8579], ["O", 0.0182, 0.5023, 0.666], ["O", 0.6688, 0.338, 0.959], ["Sc", 0.5214, 0.8944, 0.7551], ["O", 0.5521, 0.1983, 0.7184], ["Sc", 0.2542, 0.6237, 0.8043], ["O", 0.6621, 0.0192, 0.7184], ["Sc", 0.3055, 0.8348, 0.8571], ["O", 0.941, 0.1031, 0.8032], ["O", 0.3465, 0.6935, 0.665], ["O", 0.6742, 0.4989, 0.9117], ["Sc", 0.167, 0.1592, 0.936], ["O", 0.3927, 0.5514, 0.7877], ["Sc", 0.0035, 0.8366, 0.6929], ["Sc", 0.5376, 0.378, 0.7409], ["O", 0.1568, 0.3284, 0.9572], ["O", 0.4933, 0.011, 0.9593], ["O", 0.3475, 0.1839, 0.665], ["Sc", 0.8482, 0.0044, 0.6975], ["O", 0.2582, 0.3928, 0.8443], ["O", 0.4767, 0.0255, 0.8486], ["O", 0.2675, 0.829, 0.8134], ["O", 0.3388, 0.8488, 0.7133], ["Sc", 0.6693, 0.1361, 0.8649], ["Sc", 0.3291, 0.4944, 0.9326], ["Sc", 0.039, 0.244, 0.7656], ["O", 0.3235, 0.1702, 0.8272], ["Sc", 0.8455, 0.5051, 0.6892], ["O", 0.9861, 0.9885, 0.6687], ["Sc", 0.3364, 0.5665, 0.7446], ["Sc", 0.3832, 0.3667, 0.8081], ["O", 0.8582, 0.6714, 0.6659], ["Ta", 0.343, 0.3373, 0.6859], ["O", 0.4544, 0.2682, 0.7772], ["O", 0.3049, 0.639, 0.9581], ["O", 0.338, 0.1559, 0.9591], ["O", 0.3288, 0.3234, 0.9142]]}, "structure_after_r2scan": {"lattice_angstrom": [[9.567, 5.524, 0.0], [-9.567, 5.524, 0.0], [0.0, 0.0, 44.88]], "sites_fractional": [["Ga", 0.0017, 0.5032, 0.6245], ["Ga", 0.1682, 0.8399, 0.626], ["Ga", 0.9993, 0.0017, 0.6276], ["Ga", 0.1679, 0.3354, 0.6243], ["Ga", 0.3358, 0.672, 0.6244], ["Ga", 0.3361, 0.1696, 0.6233], ["Ga", 0.5028, 0.5017, 0.6237], ["Ga", 0.6688, 0.8353, 0.628], ["Ga", 0.5008, 0.0046, 0.6247], ["Ga", 0.6711, 0.3386, 0.6234], ["Ga", 0.8386, 0.6713, 0.6251], ["Ga", 0.836, 0.1675, 0.6261], ["N", 0.1679, 0.6719, 0.611], ["N", 0.3349, 0.0031, 0.6105], ["N", 0.1662, 0.1678, 0.6113], ["N", 0.3345, 0.503, 0.611], ["N", 0.5051, 0.8385, 0.6113], ["N", 0.5028, 0.3358, 0.6098], ["N", 0.669, 0.6703, 0.6119], ["N", 0.8335, 0.0004, 0.6119], ["N", 0.6703, 0.1689, 0.6109], ["N", 0.8377, 0.5051, 0.6098], ["N", 0.0031, 0.8397, 0.6109], ["N", 0.0016, 0.3349, 0.6113], ["Ga", 0.1667, 0.6678, 0.5676], ["Ga", 0.3333, 0.9997, 0.5672], ["Ga", 0.1656, 0.1659, 0.5676], ["Ga", 0.3333, 0.5005, 0.5673], ["Ga", 0.5017, 0.8344, 0.5678], ["Ga", 0.5006, 0.3336, 0.5667], ["Ga", 0.6676, 0.6681, 0.5679], ["Ga", 0.8332, 0.9996, 0.5682], ["Ga", 0.6674, 0.1666, 0.5675], ["Ga", 0.8342, 0.5012, 0.567], ["Ga", 0.0007, 0.8346, 0.5678], ["Ga", 0.9998, 0.3333, 0.5675], ["N", 0.0, 0.5, 0.553], ["N", 0.1667, 0.8333, 0.553], ["N", 0.0, 0.0, 0.553], ["N", 0.1667, 0.3333, 0.553], ["N", 0.3333, 0.6667, 0.553], ["N", 0.3333, 0.1667, 0.553], ["N", 0.5, 0.5, 0.553], ["N", 0.6667, 0.8333, 0.553], ["N", 0.5, 0.0, 0.553], ["N", 0.6667, 0.3333, 0.553], ["N", 0.8333, 0.6667, 0.553], ["N", 0.8333, 0.1667, 0.553], ["Ga", 0.0, 0.5, 0.5094], ["Ga", 0.1667, 0.8333, 0.5094], ["Ga", 0.0, 0.0, 0.5094], ["Ga", 0.1667, 0.3333, 0.5094], ["Ga", 0.3333, 0.6667, 0.5094], ["Ga", 0.3333, 0.1667, 0.5094], ["Ga", 0.5, 0.5, 0.5094], ["Ga", 0.6667, 0.8333, 0.5094], ["Ga", 0.5, 0.0, 0.5094], ["Ga", 0.6667, 0.3333, 0.5094], ["Ga", 0.8333, 0.6667, 0.5094], ["Ga", 0.8333, 0.1667, 0.5094], ["N", 0.1667, 0.6667, 0.4952], ["N", 0.3333, 1.0, 0.4952], ["N", 0.1667, 0.1667, 0.4952], ["N", 0.3333, 0.5, 0.4952], ["N", 0.5, 0.8333, 0.4952], ["N", 0.5, 0.3333, 0.4952], ["N", 0.6667, 0.6667, 0.4952], ["N", 0.8333, 1.0, 0.4952], ["N", 0.6667, 0.1667, 0.4952], ["N", 0.8333, 0.5, 0.4952], ["N", 0.0, 0.8333, 0.4952], ["N", 1.0, 0.3333, 0.4952], ["Ga", 0.1667, 0.6667, 0.4516], ["Ga", 0.3333, 1.0, 0.4516], ["Ga", 0.1667, 0.1667, 0.4516], ["Ga", 0.3333, 0.5, 0.4516], ["Ga", 0.5, 0.8333, 0.4516], ["Ga", 0.5, 0.3333, 0.4516], ["Ga", 0.6667, 0.6667, 0.4516], ["Ga", 0.8333, 1.0, 0.4516], ["Ga", 0.6667, 0.1667, 0.4516], ["Ga", 0.8333, 0.5, 0.4516], ["Ga", 0.0, 0.8333, 0.4516], ["Ga", 1.0, 0.3333, 0.4516], ["N", 0.0, 0.5, 0.4373], ["N", 0.1667, 0.8333, 0.4373], ["N", 0.0, 0.0, 0.4373], ["N", 0.1667, 0.3333, 0.4373], ["N", 0.3333, 0.6667, 0.4373], ["N", 0.3333, 0.1667, 0.4373], ["N", 0.5, 0.5, 0.4373], ["N", 0.6667, 0.8333, 0.4373], ["N", 0.5, 0.0, 0.4373], ["N", 0.6667, 0.3333, 0.4373], ["N", 0.8333, 0.6667, 0.4373], ["N", 0.8333, 0.1667, 0.4373], ["Ga", 0.0, 0.5, 0.3937], ["Ga", 0.1667, 0.8333, 0.3937], ["Ga", 0.0, 0.0, 0.3937], ["Ga", 0.1667, 0.3333, 0.3937], ["Ga", 0.3333, 0.6667, 0.3937], ["Ga", 0.3333, 0.1667, 0.3937], ["Ga", 0.5, 0.5, 0.3937], ["Ga", 0.6667, 0.8333, 0.3937], ["Ga", 0.5, 0.0, 0.3937], ["Ga", 0.6667, 0.3333, 0.3937], ["Ga", 0.8333, 0.6667, 0.3937], ["Ga", 0.8333, 0.1667, 0.3937], ["N", 0.1667, 0.6667, 0.3794], ["N", 0.3333, 1.0, 0.3794], ["N", 0.1667, 0.1667, 0.3794], ["N", 0.3333, 0.5, 0.3794], ["N", 0.5, 0.8333, 0.3794], ["N", 0.5, 0.3333, 0.3794], ["N", 0.6667, 0.6667, 0.3794], ["N", 0.8333, 1.0, 0.3794], ["N", 0.6667, 0.1667, 0.3794], ["N", 0.8333, 0.5, 0.3794], ["N", 0.0, 0.8333, 0.3794], ["N", 1.0, 0.3333, 0.3794], ["H", 0.3333, 1.0, 0.3567], ["H", 0.1667, 0.1667, 0.3567], ["H", 0.3333, 0.5, 0.3567], ["H", 0.5, 0.8333, 0.3567], ["H", 0.6667, 0.6667, 0.3567], ["H", 0.6667, 0.1667, 0.3567], ["H", 0.8333, 0.5, 0.3567], ["H", 0.0, 0.8333, 0.3567], ["H", 1.0, 0.3333, 0.3567], ["Ga", 0.9976, 0.4987, 0.0001], ["Ga", 0.1676, 0.8313, 0.0004], ["Ga", 0.9992, 0.9968, 0.0015], ["Ga", 0.1638, 0.3309, 0.9985], ["Ga", 0.3292, 0.6617, 0.9988], ["Ga", 0.3332, 0.163, 0.0005], ["Ga", 0.4989, 0.498, 0.9992], ["Ga", 0.6635, 0.8273, 0.0001], ["Ga", 0.4966, 0.9962, 0.0005], ["Ga", 0.6657, 0.3325, 0.0005], ["Ga", 0.8296, 0.6627, 0.0002], ["Ga", 0.8342, 0.1655, 0.0007], ["N", 0.1648, 0.6638, 0.0143], ["N", 0.3321, 0.9979, 0.0151], ["N", 0.1676, 0.1665, 0.0141], ["N", 0.3316, 0.4966, 0.0136], ["N", 0.4965, 0.8289, 0.0134], ["N", 0.4985, 0.3314, 0.014], ["N", 0.6641, 0.6626, 0.0147], ["N", 0.8303, 0.9967, 0.0146], ["N", 0.6653, 0.1643, 0.014], ["N", 0.8319, 0.4976, 0.0148], ["N", 0.999, 0.8285, 0.0139], ["N", 0.9998, 0.3331, 0.0139], ["Ga", 0.1666, 0.6662, 0.0576], ["Ga", 0.3332, 0.9999, 0.0582], ["Ga", 0.1673, 0.1675, 0.0576], ["Ga", 0.3331, 0.4995, 0.0572], ["Ga", 0.4993, 0.8324, 0.0573], ["Ga", 0.4998, 0.3335, 0.0576], ["Ga", 0.6662, 0.6659, 0.0578], ["Ga", 0.8326, 0.9995, 0.0579], ["Ga", 0.6666, 0.1665, 0.0577], ["Ga", 0.8334, 0.4998, 0.0579], ["Ga", 0.9999, 0.8323, 0.0577], ["Ga", 0.0005, 0.3337, 0.0576], ["N", 0.0, 0.5, 0.0721], ["N", 0.1667, 0.8333, 0.0721], ["N", 0.0, 0.0, 0.0721], ["N", 0.1667, 0.3333, 0.0721], ["N", 0.3333, 0.6667, 0.0721], ["N", 0.3333, 0.1667, 0.0721], ["N", 0.5, 0.5, 0.0721], ["N", 0.6667, 0.8333, 0.0721], ["N", 0.5, 0.0, 0.0721], ["N", 0.6667, 0.3333, 0.0721], ["N", 0.8333, 0.6667, 0.0721], ["N", 0.8333, 0.1667, 0.0721], ["Ga", 0.0, 0.5, 0.1157], ["Ga", 0.1667, 0.8333, 0.1157], ["Ga", 0.0, 0.0, 0.1157], ["Ga", 0.1667, 0.3333, 0.1157], ["Ga", 0.3333, 0.6667, 0.1157], ["Ga", 0.3333, 0.1667, 0.1157], ["Ga", 0.5, 0.5, 0.1157], ["Ga", 0.6667, 0.8333, 0.1157], ["Ga", 0.5, 0.0, 0.1157], ["Ga", 0.6667, 0.3333, 0.1157], ["Ga", 0.8333, 0.6667, 0.1157], ["Ga", 0.8333, 0.1667, 0.1157], ["N", 0.1667, 0.6667, 0.13], ["N", 0.3333, 1.0, 0.13], ["N", 0.1667, 0.1667, 0.13], ["N", 0.3333, 0.5, 0.13], ["N", 0.5, 0.8333, 0.13], ["N", 0.5, 0.3333, 0.13], ["N", 0.6667, 0.6667, 0.13], ["N", 0.8333, 1.0, 0.13], ["N", 0.6667, 0.1667, 0.13], ["N", 0.8333, 0.5, 0.13], ["N", 0.0, 0.8333, 0.13], ["N", 1.0, 0.3333, 0.13], ["Ga", 0.1667, 0.6667, 0.1736], ["Ga", 0.3333, 1.0, 0.1736], ["Ga", 0.1667, 0.1667, 0.1736], ["Ga", 0.3333, 0.5, 0.1736], ["Ga", 0.5, 0.8333, 0.1736], ["Ga", 0.5, 0.3333, 0.1736], ["Ga", 0.6667, 0.6667, 0.1736], ["Ga", 0.8333, 1.0, 0.1736], ["Ga", 0.6667, 0.1667, 0.1736], ["Ga", 0.8333, 0.5, 0.1736], ["Ga", 0.0, 0.8333, 0.1736], ["Ga", 1.0, 0.3333, 0.1736], ["N", 0.0, 0.5, 0.1879], ["N", 0.1667, 0.8333, 0.1879], ["N", 0.0, 0.0, 0.1879], ["N", 0.1667, 0.3333, 0.1879], ["N", 0.3333, 0.6667, 0.1879], ["N", 0.3333, 0.1667, 0.1879], ["N", 0.5, 0.5, 0.1879], ["N", 0.6667, 0.8333, 0.1879], ["N", 0.5, 0.0, 0.1879], ["N", 0.6667, 0.3333, 0.1879], ["N", 0.8333, 0.6667, 0.1879], ["N", 0.8333, 0.1667, 0.1879], ["Ga", 0.0, 0.5, 0.2315], ["Ga", 0.1667, 0.8333, 0.2315], ["Ga", 0.0, 0.0, 0.2315], ["Ga", 0.1667, 0.3333, 0.2315], ["Ga", 0.3333, 0.6667, 0.2315], ["Ga", 0.3333, 0.1667, 0.2315], ["Ga", 0.5, 0.5, 0.2315], ["Ga", 0.6667, 0.8333, 0.2315], ["Ga", 0.5, 0.0, 0.2315], ["Ga", 0.6667, 0.3333, 0.2315], ["Ga", 0.8333, 0.6667, 0.2315], ["Ga", 0.8333, 0.1667, 0.2315], ["N", 0.1667, 0.6667, 0.2457], ["N", 0.3333, 1.0, 0.2457], ["N", 0.1667, 0.1667, 0.2457], ["N", 0.3333, 0.5, 0.2457], ["N", 0.5, 0.8333, 0.2457], ["N", 0.5, 0.3333, 0.2457], ["N", 0.6667, 0.6667, 0.2457], ["N", 0.8333, 1.0, 0.2457], ["N", 0.6667, 0.1667, 0.2457], ["N", 0.8333, 0.5, 0.2457], ["N", 0.0, 0.8333, 0.2457], ["N", 1.0, 0.3333, 0.2457], ["H", 0.3333, 1.0, 0.2685], ["H", 0.1667, 0.1667, 0.2685], ["H", 0.3333, 0.5, 0.2685], ["H", 0.5, 0.8333, 0.2685], ["H", 0.6667, 0.6667, 0.2685], ["H", 0.6667, 0.1667, 0.2685], ["H", 0.8333, 0.5, 0.2685], ["H", 0.0, 0.8333, 0.2685], ["H", 1.0, 0.3333, 0.2685], ["O", 0.0205, 0.6628, 0.7763], ["Sc", 0.3393, 0.0414, 0.6983], ["Sc", 0.1089, 0.4339, 0.859], ["Sc", 0.4213, 0.5517, 0.8618], ["Sc", 0.1738, 0.6748, 0.6886], ["O", 0.5004, 0.0214, 0.6663], ["O", 0.156, 0.9566, 0.7241], ["O", 0.3126, 0.6494, 0.85], ["O", 0.4855, 0.6131, 0.9041], ["O", 0.7194, 0.2084, 0.8304], ["O", 0.1748, 0.3301, 0.6673], ["Sc", 0.1872, 0.8081, 0.7497], ["O", 0.8323, 0.1616, 0.9592], ["O", 0.154, 0.4894, 0.9065], ["Sc", 0.8755, 0.0484, 0.875], ["Sc", 0.0088, 0.8553, 0.8895], ["Sc", 0.942, 0.453, 0.7878], ["O", 0.5393, 0.5444, 0.8306], ["O", 0.7033, 0.5277, 0.7144], ["Sc", 0.1141, 0.1039, 0.8219], ["O", 0.3387, 0.9945, 0.7649], ["O", 0.0006, 0.0042, 0.9614], ["O", 0.9887, 0.1819, 0.7228], ["O", 0.9831, 0.6581, 0.9122], ["O", 0.107, 0.9625, 0.7932], ["Sc", 0.6352, 0.6692, 0.7096], ["O", 0.0095, 0.6757, 0.7155], ["O", 0.2021, 0.8373, 0.9596], ["O", 0.6726, 0.8158, 0.9594], ["O", 0.641, 0.88, 0.7879], ["O", 0.9958, 0.1291, 0.9134], ["Sc", 0.2458, 0.1093, 0.7592], ["O", 0.4146, 0.4695, 0.7189], ["Sc", 0.0276, 0.7787, 0.8133], ["O", 0.818, 0.3424, 0.9143], ["O", 0.836, 0.3351, 0.7134], ["O", 0.3252, 0.2195, 0.7189], ["O", 0.696, 0.3473, 0.6634], ["Ta", 0.3336, 0.9837, 0.9314], ["O", 0.3034, 0.8324, 0.9067], ["Sc", 0.6579, 0.6693, 0.9288], ["O", 0.4932, 0.4924, 0.9576], ["Sc", 0.6743, 0.1838, 0.6871], ["Sc", 0.9808, 0.3031, 0.9203], ["Sc", 0.6936, 0.2344, 0.7506], ["O", 0.5047, 0.7402, 0.7255], ["O", 0.8459, 0.2402, 0.7767], ["O", 0.8207, 0.8416, 0.9064], ["Sc", 0.0112, 0.3428, 0.6957], ["O", 0.6255, 0.6007, 0.7571], ["O", 0.8054, 0.6344, 0.9596], ["Ta", 0.7414, 0.0732, 0.8075], ["Sc", 0.1628, 0.6579, 0.9331], ["O", 0.4869, 0.4799, 0.6649], ["O", 0.4974, 0.1448, 0.9117], ["O", 0.1908, 0.237, 0.7825], ["Sc", 0.4938, 0.3275, 0.9308], ["O", 0.8265, 0.7137, 0.7978], ["O", 0.7075, 0.985, 0.8466], ["O", 0.9514, 0.2594, 0.8734], ["O", 0.7568, 0.4271, 0.766], ["Sc", 0.6672, 0.1593, 0.9369], ["Sc", 0.497, 0.8515, 0.6891], ["Sc", 0.8315, 0.9833, 0.9392], ["Sc", 0.8279, 0.6312, 0.7562], ["O", 0.1725, 0.518, 0.7128], ["O", 0.3169, 0.7319, 0.7641], ["O", 0.1728, 0.8572, 0.6672], ["O", 0.8432, 0.1676, 0.6679], ["O", 0.6606, 0.8361, 0.6702], ["O", 0.9871, 0.5086, 0.9585], ["Ta", 0.832, 0.5105, 0.9321], ["Sc", 0.3954, 0.0477, 0.809], ["O", 0.5843, 0.0729, 0.7823], ["O", 0.0794, 0.7846, 0.8576], ["O", 0.1836, 0.9977, 0.9125], ["O", 0.7188, 0.0562, 0.9061], ["O", 0.83, 0.8311, 0.7175], ["O", 0.1137, 0.4508, 0.772], ["Sc", 0.6291, 0.6856, 0.796], ["O", 0.051, 0.5135, 0.8254], ["O", 0.0033, 0.9881, 0.8579], ["O", 0.0117, 0.5045, 0.6659], ["O", 0.6656, 0.3343, 0.959], ["Sc", 0.5125, 0.8973, 0.7549], ["O", 0.5461, 0.2019, 0.7188], ["Sc", 0.2504, 0.6244, 0.8038], ["O", 0.6558, 0.0208, 0.7181], ["Sc", 0.2794, 0.8145, 0.858], ["O", 0.9322, 0.1107, 0.8062], ["O", 0.3409, 0.6991, 0.6646], ["O", 0.6713, 0.4942, 0.9118], ["Sc", 0.1638, 0.1542, 0.9353], ["O", 0.3863, 0.555, 0.7876], ["Sc", 0.9984, 0.8407, 0.6929], ["Sc", 0.5307, 0.3821, 0.7392], ["O", 0.1563, 0.323, 0.957], ["O", 0.4908, 0.0079, 0.9593], ["O", 0.3399, 0.1849, 0.6647], ["Sc", 0.8423, 0.0082, 0.6979], ["O", 0.2479, 0.3797, 0.8436], ["O", 0.4483, 0.002, 0.8505], ["O", 0.2529, 0.8219, 0.8138], ["O", 0.333, 0.8539, 0.7131], ["Sc", 0.6361, 0.1078, 0.8676], ["Sc", 0.3257, 0.4898, 0.9328], ["Sc", 0.0253, 0.2408, 0.7668], ["O", 0.3207, 0.1686, 0.8257], ["Sc", 0.8394, 0.5082, 0.6894], ["O", 0.98, 0.9912, 0.6685], ["Sc", 0.3232, 0.5657, 0.7443], ["Sc", 0.378, 0.3684, 0.8073], ["O", 0.8587, 0.675, 0.6653], ["Ta", 0.3336, 0.3378, 0.6856], ["O", 0.4469, 0.2811, 0.7754], ["O", 0.3012, 0.6335, 0.9583], ["O", 0.3364, 0.1522, 0.9585], ["O", 0.3269, 0.3195, 0.9134]]}, "definitions": "The barrier for holes is the channel's valence edge less the insulator's, and that for electrons is the insulator's conduction edge less the channel's. By our own rule, the glass's valence edge passes over one filled level for every 20 anions, which in oxides usually puts it 0.2 to 0.7 eV under the highest, and with nitrogen can put it further. Its conduction edge passes over up to as many empty levels that are spread over fewer than ten atoms.", "run_times": ["r²SCAN and HSE06 on the channel's crystal (4 atoms): 11 s on 16 vCPUs (Intel Xeon).", "melt, quench and vibrations of the glass with PET-MAD, 6 runs (104 atoms): 927 to 2,133 s each on 4 vCPUs (AMD EPYC, Intel Xeon).", "r²SCAN relaxation of the glass in the DFT code, 6 runs (104 atoms): 109 to 692 s each on 16 vCPUs (AMD EPYC, Intel Xeon).", "levels of the glass in the DFT code, once with HSE06 and twice with dielectric-dependent PBE0, 6 runs (104 atoms): 247 to 506 s each on 16 vCPUs (AMD EPYC, Intel Xeon).", "melt and quench of the insulator on the channel with PET-MAD, 10 runs (286 atoms): 874 to 1,644 s each on 16 vCPUs (AMD EPYC, Intel Xeon).", "r²SCAN relaxation of the stack in the DFT code, 10 runs (376 atoms): 306 to 692 s each on 16 vCPUs (AMD EPYC, Intel Xeon)."]}